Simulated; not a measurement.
{"formula": "SrRh4Si4", "space_group": "P4_2/nmc", "property": "relaxed structure and formation energy", "method": {"name": "r²SCAN", "program": "dft", "known_error": "On alloys and other crystals with few anions or none in our tests, it missed measured formation enthalpies by 0.05 eV per atom and volumes by 1.5% on average. Its competing phases and elements may have used any of our builds. Put on one zero, their energies agreed within 0.13 meV per atom in nine of ten, but about one magnetic run in fifty ended in another state."}, "notes": ["A learned potential took the relaxation's first steps, and DFT finished it. No distortion of lower symmetry was looked for, except any that an order of spins or orbitals brings, so the crystal may be unstable against one.", "The hull is built from a list of measured and predicted phases of these elements, in the same method. Most of those were relaxed by a learned potential and then loosely by DFT, which in a few left the potential's cell as it was.", "In our tests the cohesive energies of 22 transition metals missed by 0.4 eV per atom on average, and a compound carries its elements' errors in proportion.", "The states at the Fermi level are averaged over about 0.1 eV.", "The formation energy is relative to fcc Sr (ferromagnetic in r²SCAN, unlike the real metal; the moments lower that metal by about 8 meV per Sr atom), fcc Rh and diamond Si.", "Our list of phases has no other structure of this formula, so none was compared."], "structure": {"origin_choice": 2, "cell": {"a": 5.947, "c": 8.081}, "sites": [["Sr", "2a", 0.75, 0.25, 0.75], ["Rh", "8g", 0.25, 0.0109, 0.6227], ["Si", "8g", 0.25, 0.0502, 0.9206]], "relaxed_in": "r²SCAN", "before_relaxation": {"source": "a calculated one from the Alexandria database", "space_group": "P4_2/nmc", "origin_choice": 2, "cell": {"a": 5.992, "c": 8.133}, "sites": [["Sr", "2a", 0.75, 0.25, 0.75], ["Rh", "8g", 0.25, 0.0112, 0.6228], ["Si", "8g", 0.25, 0.05, 0.9207]]}}, "values": {"formation_energy_eV_per_atom": -0.826, "energy_above_hull_meV_per_atom": 96, "cohesive_energy_eV_per_atom": 5.52, "band_gap_eV": 0.0, "states_at_fermi_level_per_eV_per_atom": 0.43, "unenhanced_sommerfeld_coefficient_mJ_per_K2_per_mol_of_atoms": 1.01, "density_g_per_cm3": 7.11, "volume_Å3_per_atom": 15.88, "magnetic_order": "none", "dimensions_of_bonding": 3, "is_polar": false, "nearest_neighbours_Å": {"Si–Si": 2.38, "Rh–Si": 2.39, "Sr–Si": 3.21}, "neighbours": {"Sr": "12 Si (4 at 3.21 and 8 at 3.49 Å) and 12 Rh (4 at 3.39 and 8 at 3.45 Å)", "Rh": "5 Si (2 at 2.39, 1 at 2.42 and 2 at 2.47 Å), 4 Rh (1 at 2.84, 2 at 3.01 and 1 at 3.10 Å) and 3 Sr (1 at 3.39 and 2 at 3.45 Å)", "Si": "1 Si at 2.38 Å, 5 Rh (2 at 2.39, 1 at 2.42 and 2 at 2.47 Å) and 3 Sr (1 at 3.21 and 2 at 3.49 Å) [2 more Si at 3.29 Å]"}, "lowest_mixture_of_other_formulas": [{"formula": "SrRh2Si2", "space_group": "I4/mmm", "share_of_atoms": 0.556, "formation_energy_eV_per_atom": -0.983, "structure_is_by_analogy": true}, {"formula": "RhSi", "space_group": "Pnma", "share_of_atoms": 0.444, "formation_energy_eV_per_atom": -0.846, "structure_is_from": "the Materials Project"}], "energy_above_that_mixture_meV_per_atom": 96}, "notes_on_the_results": {"notes": ["No lower state came from starting with parallel spins."]}, "run_times": {"relaxation_and_ground_state": ["The learned potential PET-MAD, first guess at the structure, which DFT may not use (18 atoms): 9 s on 4 vCPUs (AMD EPYC).", "r²SCAN single point, 5 runs (18 atoms): from 12 s (36 k-points, spin-polarised) to 33 s (294 k-points) on 4 vCPUs (Intel Xeon), summing to 1.7 min.", "r²SCAN relaxation (18 atoms, 150 k-points, 5 steps): 8 s on 16 vCPUs (Intel Xeon).", "r²SCAN single point with band energies (18 atoms, 150 k-points, bands at 97 k-points): 10 s on 16 vCPUs (Intel Xeon).", "Together these used 12 vCPU-minutes."]}}